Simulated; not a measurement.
{"formula": "DyH3", "space_group": "P-3c1", "property": "Seebeck coefficient against doping and temperature", "of": {"carriers": "holes"}, "method": {"name": "Boltzmann equation at a constant relaxation time, on HSE06's bands without spin–orbit coupling, as our own script fitted them to its levels and r²SCAN's", "program": "Our DFT code and BoltzTraP2 26.3.1", "known_error": "In our tests on five undoped semimetals at 300 K, it had the wrong sign in two, and missed the measured coefficients by 8 to 79 μV/K, while it gave another, Fe₂VAl, a false gap of about 1 eV. In later tests with our DFT code on ScAs and WSi₂, whose bands overlap by over 1 eV, it had the right signs, and missed their small coefficients by up to 7 μV/K. In our tests on 16 doped crystals with gaps under 1 eV in r²SCAN, it missed 66 measured coefficients by 20 μV/K in the median, and nine in ten by under 70. Those tests were with spin–orbit coupling."}, "notes": ["BoltzTraP2 interpolated the bands from 76 k-points that symmetry leaves distinct, and misses further points near the edges by about 2 meV.", "The undoped values hang on the gap, and the coefficient above all on the assumption that electrons and holes have the same relaxation time. At 300 K they hold only for a perfect crystal, since a real one's defects can outnumber so few carriers.", "Each mass is that of one parabolic band with as many holes and the same conductivity or Seebeck coefficient. Those are of the holes alone, and count the undoped crystal's own among them.", "The values without an axis are for grains of all orientations side by side.", "While one sign of carrier conducts, the coefficient depends on how the relaxation time changes with energy, and not on its length. The second set of values has scattering in proportion to the density of states, which in doped crystals missed measurements by more, nearly always falling short, and sometimes had the wrong sign.", "The highest power factor is sought among the dopings of 10¹⁷ to 10²¹ per cm³ that give the coefficient the carriers' own sign, and leave the Fermi level within 0.5 eV of the gap.", "Doping only moves the Fermi level in the static crystal's bands, which is crude at 10²¹ per cm³. Phonon drag and polarons are left out, and whether the crystal can be so doped or so heated isn't calculated.", "The remaining notes are on the crystal's structure and ground state.", "Dy is calculated as trivalent, with its 4f electrons held in the core, so their moment and levels are left out. Its PAW file is pslibrary's, regenerated with an added f projector that was set by agreement with VASP."], "caution": "Some of these results are doubtful; see the notes after them.", "values": {"net_doping_per_cm3": [1e+18, 1e+19, 1e+20, 1e+21], "seebeck_coefficient_microvolt_per_K": {"300 K": [346, 167, 46, null], "600 K": [113, 229, 89, null], "900 K": [45, 164, 123, null]}, "seebeck_coefficient_with_scattering_by_density_of_states_microvolt_per_K": {"300 K": [301, 129, 28, null], "600 K": [141, 190, 58, null], "900 K": [79, 152, 84, null]}, "seebeck_coefficient_by_axis_microvolt_per_K": {"a": {"300 K": [346, 167, 47, null], "600 K": [99, 228, 89, null], "900 K": [32, 158, 125, null]}, "c": {"300 K": [347, 167, 45, null], "600 K": [140, 231, 87, null], "900 K": [69, 176, 121, null]}}, "conductivity_over_relaxation_time_1e18_per_ohm_m_s": {"300 K": [0.086, 0.85, 8.2, null], "600 K": [0.29, 0.88, 8.1, null], "900 K": [0.98, 1.3, 8.0, null]}, "conductivity_over_relaxation_time_by_axis_1e18_per_ohm_m_s": {"a": {"300 K": [0.082, 0.81, 7.9, null], "600 K": [0.28, 0.84, 7.8, null], "900 K": [0.97, 1.2, 7.8, null]}, "c": {"300 K": [0.093, 0.92, 8.8, null], "600 K": [0.3, 0.95, 8.7, null], "900 K": [1.0, 1.4, 8.5, null]}}, "undoped_seebeck_coefficient_microvolt_per_K": {"300 K": 48, "600 K": 32, "900 K": 25}, "undoped_seebeck_coefficient_with_scattering_by_density_of_states_microvolt_per_K": {"300 K": 126, "600 K": 82, "900 K": 65}, "undoped_seebeck_coefficient_by_axis_microvolt_per_K": {"a": {"300 K": 25, "600 K": 16, "900 K": 13}, "c": {"300 K": 94, "600 K": 63, "900 K": 51}}, "undoped_conductivity_over_relaxation_time_1e18_per_ohm_m_s": {"300 K": 0.011, "600 K": 0.27, "900 K": 0.97}, "undoped_conductivity_over_relaxation_time_by_axis_1e18_per_ohm_m_s": {"a": {"300 K": 0.011, "600 K": 0.27, "900 K": 0.97}, "c": {"300 K": 0.012, "600 K": 0.27, "900 K": 0.98}}, "undoped_carriers_of_each_sign_per_cm3": {"300 K": 7.4e+16, "600 K": 1.8e+18, "900 K": 6.5e+18}, "fermi_level_below_the_valence_band_top_eV": {"300 K": [-0.04, 0.04, 0.23, null], "600 K": [-0.09, 0.0, 0.22, null], "900 K": [-0.09, -0.04, 0.2, null]}, "conductivity_mass_in_electron_masses": {"300 K": [0.33, 0.33, 0.34, null], "600 K": [0.34, 0.34, 0.35, null], "900 K": [0.34, 0.34, 0.35, null]}, "seebeck_mass_in_electron_masses": {"300 K": [0.33, 0.33, 0.33, null], "600 K": [0.33, 0.33, 0.34, null], "900 K": [0.33, 0.33, 0.34, null]}, "highest_power_factor_over_relaxation_time_1e10_W_per_m_K2_s": {"300 K": 2.4, "600 K": 6.8, "900 K": 12}, "doping_at_that_power_factor_per_cm3": {"300 K": 2e+19, "600 K": 5e+19, "900 K": 1e+20}, "seebeck_coefficient_at_that_power_factor_microvolt_per_K": {"300 K": 130, "600 K": 130, "900 K": 123}, "gap_of_these_bands_eV": 0.22}, "structure": {"cell": {"a": 6.312, "c": 6.585}, "sites": [["Dy", "6f", 0.3373, 0, 0.25], ["H", "2a", 0, 0, 0.25], ["H", "4d", "1/3", "2/3", 0.1873], ["H", "12g", 0.0313, 0.3523, 0.9089]], "relaxed_in": "r²SCAN", "starting_structure": "a calculated one from the Materials Project"}, "ground_state": {"method": "r²SCAN", "program": "our DFT code", "energy_above_hull_meV_per_atom": 0, "magnetic_order_without_4f_moments": "none"}, "notes_on_the_results": {"notes": ["The bands are r²SCAN's, corrected by a fit to HSE06's own levels at 65 k-points. Near the edges the fit misses a point that is left out of it by about 24 meV, on average.", "The bands have a gap of 0.22 eV, against next to no gap or overlap in r²SCAN. The 4f electrons of Dy are held in the core. That leaves out their moments, which would scatter the carriers, and their levels, which may lie in the gap and trap them.", "Within 0.3 eV of their top, the valence bands have maxima at Γ (one valley).", "These bands leave out spin–orbit coupling, which our DFT code can't give with the PAW files that we made to hold 4f in the core. It would change the coefficient wherever it splits or moves a band's edge. In VASP's r²SCAN, the bands have next to no gap or overlap with it, and a gap or overlap of under 0.05 eV without.", "If the real crystal has a gap, even HSE06 may leave it too narrow or closed, since the structure was relaxed without one, which can move the bonds that set it.", "The undoped crystal's own electrons and holes change the coefficient by 10 μV/K or more up to 10¹⁹ per cm³ at 600 K and up to 10¹⁹ at 900 K, and the second set's often at heavier doping and lower temperature too. Those values hang on the gap, and on giving electrons and holes the same relaxation time.", "A null Seebeck coefficient at one doping is where the Fermi level would lie over 0.5 eV beyond the gap, which wasn't calculated.", "The remaining notes are on the crystal's structure and ground state.", "The ground state's bands, in r²SCAN, touch or overlap only slightly, and that functional can close a real gap."]}, "run_times": {"this_property": ["Our DFT code, r²SCAN single point with band energies, 4 runs (24 atoms, 336 k-points): from 6 s (bands at 27 k-points) to 8 s (bands at 46 k-points) on 16 vCPUs (AMD EPYC), summing to 28 s.", "Gaussian-process model of a hybrid's correction to the bands, 4 runs: 1 to 2 s each on 4 vCPUs (AMD EPYC), summing to 6 s.", "Our DFT code, HSE06 single point with band energies, 3 runs (24 atoms, 48 k-points, light settings): from 93 s (bands at 5 k-points) to 8.2 min (bands at 28 k-points) on 16 vCPUs (AMD EPYC), summing to 16 min.", "BoltzTraP2, band interpolation and Boltzmann transport (24 atoms, 3 bands, 76 irreducible k-points): 3 s on 4 vCPUs (AMD EPYC).", "BoltzTraP2, band interpolation and search for valleys (24 atoms, 3 bands, 76 irreducible k-points): 2 s on 4 vCPUs (AMD EPYC).", "Together these used 4.5 vCPU-hours."]}}